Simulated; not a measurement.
{"formula": "CuCr4SnSe8", "space_group": "F-43m", "property": "Bader charges", "method": {"name": "r²SCAN, with Bader's analysis of the density", "program": "our DFT code", "known_error": "In our tests on over 100 crystals, our DFT code's and VASP's mean charges of an element differed by 0.01 e in the median, and by about 0.3 e at most, in perchlorates, where our DFT code's match a calculation with all the electrons."}, "notes": ["A Bader charge is not an oxidation state: in a salt it's usually smaller, and in an alloy it also counts how the atoms share the space.", "Our own script averages the atoms' charges, and gives any maximum of the density on a bond between two like atoms of a non-metal or metalloid to those atoms.", "Electrons between the atoms, as in an electride, count as an atom's unless the density has a maximum there.", "The values leave out spin–orbit coupling.", "The remaining notes are on the crystal's structure and ground state.", "Without a U, r²SCAN can turn an insulating sulfide or selenide with moments into a metal, as r²SCAN did GaV₄S₈ in our tests, though most such metals had no gap in HSE06 either.", "r²SCAN can give a metal moments that are too large, or that the real one lacks, and can choose the wrong order."], "values": {"mean_charges_e": {"Cu": 0.48, "Cr": 1.25, "Sn": 1.11, "Se": -0.82}, "mean_basin_volumes_Å3": {"Cu": 16.4, "Cr": 10.9, "Sn": 23.7, "Se": 27.8}}, "structure": {"cell": {"a": 10.699}, "sites": [["Cu", "4a", 0, 0, 0], ["Cr", "16e", 0.6301, 0.6301, 0.6301], ["Sn", "4c", 0.25, 0.25, 0.25], ["Se", "16e", 0.3915, 0.3915, 0.3915], ["Se", "16e", 0.8669, 0.8669, 0.8669]], "relaxed_in": "r²SCAN", "starting_structure": "a calculated one, made by putting other elements into a structure from the Materials Project or the Crystallography Open Database and relaxing it with the learned potential PET-OMat"}, "ground_state": {"method": "r²SCAN", "program": "our DFT code", "energy_above_hull_meV_per_atom": 19, "magnetic_order": "ferromagnetic"}, "run_times": {"this_property": ["Our DFT code, r²SCAN single point with Bader charges (14 atoms, 8×8×8 k-mesh, spin-polarised): 50 s on 16 vCPUs (AMD EPYC)."]}}